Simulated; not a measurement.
{"formula": "MnFeZnGa", "space_group": "I-4m2", "property": "plasma frequency and Fermi velocity", "method": {"name": "r²SCAN", "program": "The DFT code and BoltzTraP2 26.3.1", "known_error": "In our tests on 28 metals, its plasma frequencies missed the measured ones by 13% in the median and were mostly too high, most of all in the magnets Fe and FeSn, at 1.7 and 2.6 times the measured."}, "notes": ["BoltzTraP2 interpolated the bands from 330 irreducible k-points. The sums over the Fermi surface are at 300 K, without spin–orbit coupling. The plasma frequency is Drude's, unscreened. All electrons are taken to have one mean free path λ, which isn't calculated. Correlations that make electrons heavier are left out.", "These are the figures of the magnetic order that is given, and can change much with that order.", "The remaining notes are on the crystal's structure and ground state.", "r²SCAN puts the magnetic metals Cr, Fe and Co too low in energy beside many of their compounds, so one that has been made can seem unstable, most of all where that element is among its competing phases.", "r²SCAN can give a metal moments that are too large, or that the real one lacks, and can choose the wrong order."], "caution": "The crystal's structure or ground state is in some doubt; see the notes after the results.", "structure": {"cell": {"a": 3.71, "c": 7.587}, "sites": [["Mn", "2a", 0, 0, 0], ["Fe", "2b", 0, 0, 0.5], ["Zn", "2c", 0, 0.5, 0.25], ["Ga", "2d", 0, 0.5, 0.75]], "relaxed_in": "r²SCAN", "starting_structure": "a calculated one from the Open Quantum Materials Database"}, "values": {"plasma_frequency_eV": 5.68, "rms_fermi_velocity_1e5_m_per_s": 6.75, "resistivity_times_mean_free_path_1e-16_ohm_m2": 13.0, "lowest_plasma_frequency_eV": 5.3, "highest_plasma_frequency_eV": 6.37, "resistivity_times_mean_free_path_along_best_axis_1e-16_ohm_m2": 12.1, "resistivity_times_mean_free_path_along_worst_axis_1e-16_ohm_m2": 13.5, "spin_polarisation_of_current_percent": 60}, "ground_state": {"method": "r²SCAN", "program": "dft", "energy_above_hull_meV_per_atom": 18, "magnetic_order": "ferromagnetic", "kind_of_order_is_decided_in_this_method": false}, "notes_on_the_results": {"notes": ["The plasma frequency is 5.30 eV in the ab plane and 6.37 along c, with a root mean square of 5.68.", "The resistivity times λ is 13.5 × 10⁻¹⁶ Ω m² in the ab plane and 12.1 along c, with a harmonic mean of 13.0.", "The mean plasma frequency is 5.08 eV for the majority spin and 2.54 eV for the minority spin, which add in squares. In these sums the two spins have 0.13 and 0.23 states per eV and atom, with root-mean-square velocities of 10.0 and 3.77 × 10⁵ m/s. With one relaxation time, the current's spin polarisation is 60%, in favour of the majority spin.", "The remaining notes are on the crystal's structure and ground state.", "The crystal's relaxation began in space group F-43m with 4 atoms in the primitive cell, and didn't keep that symmetry.", "The magnetic order is undecided, since an order that lay near or below parallel spins in rougher runs has no final run on this structure."]}, "run_times": {"this_property": ["r²SCAN single point with band energies, 3 runs (4 atoms, 3,888 k-points, spin-polarised): from 12 s (bands at 330 k-points) to 25 s (bands at 320 k-points) on 16 vCPUs (AMD EPYC), summing to 58 s.", "BoltzTraP2, band interpolation and Boltzmann transport, 2 runs (4 atoms, 8 bands): 12 s (153 irreducible k-points) and 14 s (330 irreducible k-points) on 4 vCPUs (AMD EPYC).", "Together these used 17 vCPU-minutes."]}}